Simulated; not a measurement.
{"formula": "C6H4LiNO3", "space_group": "C2/c", "property": "lattice thermal conductivity", "of": {"temperature_K": 300}, "method": {"name": "the phonons' Boltzmann equation by relaxation times, with three-phonon and isotope scattering, and wave-like tunnelling between branches, on forces from r²SCAN+rVV10", "program": "The DFT code and phono3py 4.13, with our own scripts for the force constants", "known_error": "In our tests near 300 K, some in PBEsol, crystals that were too anharmonic for this method or had imaginary modes came out at 0.3 to 4 times the measured value."}, "notes": ["Hydrogen's zero-point motion is large, and its effect on the force constants is left out. An element's sites are numbered in the order in which the structure lists them.", "Wavevectors q are in the reciprocal axes of the conventional cell.", "The remaining notes are on the crystal's structure and ground state.", "The gap in r²SCAN+rVV10 is typically 20 to 30% too narrow, by our tests."], "caution": "Some of these results are doubtful; see the notes after them.", "structure": {"cell": {"a": 15.767, "b": 8.467, "c": 10.759, "beta": 123.04}, "sites": [["Li", "8f", 0.052, 0.0649, 0.4436], ["C", "8f", 0.0779, 0.328, 0.9926], ["C", "8f", 0.1191, 0.3803, 0.2341], ["C", "8f", 0.1503, 0.0299, 0.7785], ["C", "8f", 0.1737, 0.3709, 0.0323], ["C", "8f", 0.2155, 0.4234, 0.2769], ["C", "8f", 0.2449, 0.4209, 0.1761], ["O", "8f", 0.0398, 0.2931, 0.4463], ["O", "8f", 0.0867, 0.005, 0.6422], ["O", "8f", 0.1329, 0.0168, 0.8785], ["N", "8f", 0.0509, 0.3342, 0.0924], ["H", "8f", 0.0192, 0.2849, 0.8845], ["H", "8f", 0.0917, 0.3744, 0.3072], ["H", "8f", 0.1932, 0.3635, 0.9505], ["H", "8f", 0.2324, 0.0405, 0.6091]], "relaxed_in": "r²SCAN+rVV10", "starting_structure": "a measured one from the Crystallography Open Database"}, "values": {"conductivity_W_per_m_K": null}, "ground_state": {"method": "r²SCAN+rVV10", "program": "dft", "energy_above_hull_meV_per_atom": 313, "magnetic_order": "none"}, "notes_on_the_results": {"notes": ["The conductivity isn't settled, since the fitted force constants give imaginary phonons, among them one of 5i cm⁻¹ at q = (0, 1/5, 0) (in the Brillouin zone of C2/c), with 49% of its kinetic energy on C, 33% on O (12% on O1 and 11% on O3) and 10% on N, which may be the fit's error or a real instability.", "With the imaginary modes simply left out, phono3py gives 1.4 W/(m K) at 300 K, as a mean over directions, with principal values from 0.64 to 1.9. That is by relaxation times and tunnelling, and without four-phonon scattering. It may be far off, and counts as no value. In our test in DFT, five real crystals with modes of up to 110i cm⁻¹ came out at 0.3 to 1.9 times their measured conductivities.", "In its harmonic spectrum, by frozen waves, a mode at Γ or on the zone's boundary is too soft, beside the calculation's noise, to be sure of its frequency or that it's real."]}, "run_times": {"this_property": ["Drawing of randomly displaced supercells: 14 s on 4 vCPUs (AMD EPYC).", "r²SCAN+rVV10 single point, 74 runs: from 7 s (180 atoms, 2 k-points) to 79 s (300 atoms, 4 k-points) on 16 vCPUs, summing to 32 min.", "r²SCAN DFPT permittivity and Born charges with their ground state (60 atoms, 18 k-points, further k-points of its own for the field's response): 39 s on 16 vCPUs (Intel Xeon).", "phono3py, harmonic phonons, after a fit of force constants to given forces (60 atoms, 90 q-points): 21 min on 32 vCPUs (AMD EPYC).", "phono3py, phonon Boltzmann transport by relaxation times with three-phonon scattering, after a fit of force constants to given forces (60 atoms, 90 q-points): 27 min on 32 vCPUs (Intel Xeon).", "Together these used 34 vCPU-hours."]}}